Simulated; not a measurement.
{"formula": "Ba2AlS4", "space_group": "P2_1/m", "property": "optical response and colour of a metal", "method": {"name": "r²SCAN+rVV10", "program": "dft", "known_error": "In our tests on 21 metals, its reflectance near 633 nm missed the measured one by 4 percentage points in the median, but by 19 to 28 in copper, TiN and AuAl₂, and in an earlier test by 38 in VN."}, "notes": ["The spectrum is that of independent particles, without local fields or spin–orbit coupling. The free electrons' damping isn't calculated, but taken as 0.1 eV. The transitions between bands are smeared by 0.1 eV, and their lifetimes, which would smooth peaks and dips, are left out.", "A reflectance is a flat surface's at normal incidence, and the colour is that of its mirror reflection in daylight. They and ε are means over polarisations. The film is free-standing and has that mean ε, and the sunlight is AM1.5G. The sphere is far smaller than the wavelength, and a value for a range is a mean over photon energy. The dip is the lowest clear local minimum from 390 to 750 nm, and its place is only rough.", "The lowest plasmon is taken as the first energy at which ε₁ rises through zero with an ε₂ under 2, or under 5 if that zero is sharp. The strongest peak of energy loss can lie far higher."], "caution": "Some of these results are doubtful; see the notes after them.", "values": {"unscreened_plasma_energy_of_free_electrons_eV": 2.94, "least_unscreened_plasma_energy_over_polarisations_eV": 0.07, "polarisation_of_plasmon_and_onset": "in the direction in which the crystal conducts best", "lowest_plasmon_eV": 2.42, "interband_onset_eV": 0.66, "width_of_clear_window_above_plasmon_eV": 1.94, "reflectance_percent": {"450 nm": 11, "550 nm": 25, "633 nm": 35, "650 nm": 36}, "permittivity_at_633_nm": {"ε1": 2.5, "ε2": 0.37}, "dip_in_reflectance": {"wavelength_nm": 460, "reflectance_percent": 11}, "interband_ε2": {"0.5 eV": 0.03, "0.75 eV": 0.9, "1 eV": 0.97, "1.25 eV": 0.75, "1.5 eV": 0.57, "2 eV": 0.25, "3 eV": 0.09, "5 eV": 3.6}, "colour_CIELAB": {"L*": 58, "a*": 8, "b*": 29, "C*": 31}, "sunlight_absorbed_by_an_opaque_piece_percent": 68, "daylight_through_a_10_nm_film_percent": 95, "width_of_hyperbolic_range_eV": 1.96, "absorption_of_a_small_sphere_in_water_um2_per_um3": {"400 to 700 nm": 13, "700 to 1350 nm": 6.9}, "mean_interband_ε2_from_800_to_2500_nm": 0.71}, "structure": {"cell": {"a": 7.075, "b": 6.011, "c": 9.165, "beta": 108.3}, "sites": [["Ba", "2e", 0.2019, 0.25, 0.4279], ["Ba", "2e", 0.2801, 0.25, 0.9488], ["Al", "2e", 0.74, 0.25, 0.8014], ["S", "2e", 0.8778, 0.25, 0.0542], ["S", "2e", 0.9282, 0.25, 0.6466], ["S", "4f", 0.494, 0.5112, 0.7262]], "relaxed_in": "r²SCAN+rVV10", "starting_structure": "a guess, made by putting other elements into a known structure and scaling its cell"}, "ground_state": {"method": "r²SCAN+rVV10", "program": "dft", "energy_above_hull_meV_per_atom": 90, "magnetic_order": "none"}, "notes_on_the_results": {"notes": ["The free electrons' plasma energy is 2.94 eV (5.1 along b, 0.1 nearly perpendicular to the ab plane and 0.1 at 6° from a). The plasmon is given for light polarised in the direction in which the crystal conducts best. With the transitions between bands, the lowest plasmon lies at 2.42 eV, where that polarisation's ε₁ rises through zero and ε₂, with the free electrons' part, is 0.59.", "Up to 8 eV, the mean ε₂ of the transitions between bands has local peaks of 1.0 at 0.9 eV and 8.1 at 7.0 eV. For light polarised in the direction in which the crystal conducts best, the ε₂ of the transitions between bands first reaches 1 at 0.66 eV. It stays under 1 from the plasmon up to 4.37 eV, which is a clear window of 1.94 eV.", "At 633 nm, by axis, ε is −2.5 + 0.78i along b, 4.9 + 0.15i at 31° from a and 5.2 + 0.18i at 13° from c. Depending on the polarisation, the reflectance runs from 14 to 77%, a contrast of 62 points by the unrounded values.", "Between 0.5 and 5 eV, a small sphere of it in water absorbs with its most prominent peak at 1.85 eV, where its cross-section for each volume is 72 μm² per μm³ and ε is −3.4 + 0.91i for the polarisation that absorbs most. The sphere's plasmon needs ε₁ near −3.5 and a small ε₂.", "From 0.3 eV, the lowest energy that is looked at, to 2.26 eV the crystal is hyperbolic: ε₁ is negative for one polarisation and positive for another, and in both larger in size than ε₂. The loss matters least at 0.63 eV, where ε is −57 + 11i along b and 5.1 + 0.07i at 6° from c. Its upper end is set by the negative ε₁, and just beyond it ε is −0.61 + 0.65i along b.", "Its free electrons move almost only along one direction. Such a metal often opens a gap by a Peierls distortion, which needs a larger cell or less symmetry than the relaxation allows.", "The remaining notes are on the crystal's structure and ground state.", "The crystal lies 90 meV per atom above another structure of this formula, one built by analogy with a form of Ba₂InS₄, in space group P-1."]}, "run_times": {"this_property": ["r²SCAN+rVV10 single point with independent-particle optics (14 atoms, 160 k-points, 80-point k-mesh for the optics, 170 bands, k·p interpolation between the k-points): 38 s on 16 vCPUs (AMD EPYC)."]}}